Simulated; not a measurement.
{"formula": "Ba2Pd4GaAs3", "space_group": "P-4m2", "property": "relaxed structure and formation energy", "method": {"name": "r²SCAN", "program": "dft", "known_error": "On compounds other than oxides and halides in our tests, it missed measured formation enthalpies by 0.06 eV per atom and volumes by 1.6% on average. Its competing phases and elements may have used any of our builds. Put on one zero, their energies agreed within 0.13 meV per atom in nine of ten, but about one magnetic run in fifty ended in another state."}, "notes": ["A learned potential took the relaxation's first steps, and DFT finished it. No distortion of lower symmetry was looked for, except any that an order of spins or orbitals brings, so the crystal may be unstable against one.", "The hull is built from a list of measured and predicted phases of these elements, in the same method. Most of those were relaxed by a learned potential and then loosely by DFT, which in a few left the potential's cell as it was.", "In our tests the cohesive energies of 22 transition metals missed by 0.4 eV per atom on average, and a compound carries its elements' errors in proportion.", "The states at the Fermi level are averaged over about 0.1 eV.", "A label such as Pd1 counts that element's sites, in the structure's order.", "Our list of phases has no other structure of this formula, so none was compared."], "values": {"formation_energy_eV_per_atom": -0.814, "energy_above_hull_meV_per_atom": 74, "cohesive_energy_eV_per_atom": 4.01, "band_gap_eV": 0.0, "states_at_fermi_level_per_eV_per_atom": 0.61, "unenhanced_sommerfeld_coefficient_mJ_per_K2_per_mol_of_atoms": 1.45, "density_g_per_cm3": 7.84, "volume_Å3_per_atom": 21.07, "magnetic_order": "none", "dimensions_of_bonding": 3, "is_polar": false, "nearest_neighbours_Å": {"Pd–As": 2.58, "Pd–Ga": 2.58, "Ba–Pd": 3.42}, "neighbours": {"Ba": "8 Pd (4 at 3.42 and 4 at 3.47 Å), 2 Ga at 3.44 Å and 6 As (2 at 3.44 and 4 at 3.45 Å) [1 more As at 3.84 Å]", "Pd1 and Pd2": "4 As at 2.59 Å, 4 Pd at 3.19 Å and 4 Ba at 3.42 Å [PdAs₄ tetrahedron, angles 104 to 121°]", "Pd3": "2 Ga at 2.58 Å, 3 As (2 at 2.58 and 1 at 2.64 Å) and 4 Ba at 3.47 Å", "Ga": "4 Pd at 2.58 Å and 4 Ba at 3.44 Å", "As1": "4 Pd at 2.58 Å and 4 Ba at 3.44 Å [distorted AsPd₄Ba₄ triangular dodecahedron]", "As2": "5 Pd (4 at 2.59 and 1 at 2.64 Å) and 4 Ba at 3.45 Å"}, "lowest_mixture_of_other_formulas": [{"formula": "Ba3Pd2As4", "space_group": "C2/m", "share_of_atoms": 0.45, "formation_energy_eV_per_atom": -1.069, "structure_is_from": "Alexandria"}, {"formula": "Pd2Ga", "space_group": "Pnma", "share_of_atoms": 0.3, "formation_energy_eV_per_atom": -0.645, "structure_is_from": "the Materials Project"}, {"formula": "BaPd2As2", "space_group": "I4/mmm", "share_of_atoms": 0.25, "formation_energy_eV_per_atom": -0.852, "structure_is_from": "the Materials Project"}], "energy_above_that_mixture_meV_per_atom": 74}, "structure": {"cell": {"a": 4.517, "c": 10.326}, "sites": [["Ba", "2g", 0, 0.5, 0.2489], ["Pd", "1a", 0, 0, 0], ["Pd", "1b", 0.5, 0.5, 0], ["Pd", "2g", 0, 0.5, 0.621], ["Ga", "1c", 0.5, 0.5, 0.5], ["As", "1d", 0, 0, 0.5], ["As", "2g", 0, 0.5, 0.8768]], "relaxed_in": "r²SCAN", "before_relaxation": {"source": "a calculated one from the Alexandria database", "space_group": "P-4m2", "cell": {"a": 4.547, "c": 10.414}, "sites": [["Ba", "2g", 0, 0.5, 0.2486], ["Pd", "1a", 0, 0, 0], ["Pd", "1b", 0.5, 0.5, 0], ["Pd", "2g", 0, 0.5, 0.623], ["Ga", "1c", 0.5, 0.5, 0.5], ["As", "1d", 0, 0, 0.5], ["As", "2g", 0, 0.5, 0.8758]]}}, "notes_on_the_results": {"notes": ["Through its 6 As, Ba shares faces with 2 Ba, edges with 2 Ba and 9 Pd, and corners with 8 Ba (Ba–As–Ba 125 to 136°) and 10 Pd. Through their 4 As, Pd1 and Pd2 each share edges with 4 Ba and 4 Pd, and corners with 8 Ba and 8 Pd (Pd–As–Pd 119 to 121°). Through its 3 As, Pd3 shares edges with 5 Ba, and corners with 2 Ba and 10 Pd (Pd–As–Pd 104 to 122°). That count leaves out Ga.", "The formation energy is relative to bcc Ba, fcc Pd (ferromagnetic in r²SCAN, unlike the real metal; the moments lower that metal by about 10 meV per Pd atom), α-Ga and black As (not its usual form).", "No lower state came from starting with parallel or opposed spins."]}, "run_times": {"relaxation_and_ground_state": ["The learned potential PET-MAD, first guess at the structure, which DFT may not use (10 atoms): 12 s on 4 vCPUs (AMD EPYC).", "r²SCAN single point, 8 runs: from 11 s (10 atoms, 144 k-points, light settings) to 56 s (20 atoms, 72 k-points, spin-polarised, light settings) on 4 vCPUs (AMD EPYC), summing to 3.4 min.", "r²SCAN single point, 2 runs (20 atoms, 72 k-points, spin-polarised, light settings): 20 to 30 s each on 16 vCPUs (AMD EPYC).", "r²SCAN relaxation (10 atoms, 192 k-points, 5 steps): 8 s on 16 vCPUs (AMD EPYC).", "r²SCAN single point with band energies (10 atoms, 216 k-points, bands at 121 k-points): 19 s on 16 vCPUs (AMD EPYC).", "Together these used 35 vCPU-minutes."]}}